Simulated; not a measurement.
{"material": "amorphous As₄₅Se₃₈S₁₇", "family": "infrared chalcogenide glasses", "design": {"base": "As", "second": "S", "second_percent": 17, "third": "Se", "third_percent": 38, "fourth": null, "fourth_percent": 0}, "nominal_atomic_percent": {"As": 45.0, "S": 17.0, "Se": 38.0}, "method": "One cell of this glass, which learned potentials quenched from the melt and DFT then relaxed. One cell's values scatter about the glass's. The melts were cooled under a load, which was chosen to bring six trial glasses near their measured densities. So fast a quench leaves more disorder than a real glass has, and the composition may really crystallise or unmix. VASP then calculated the cells in r²SCAN+rVV10 at one k-point, without spin. A cell counts as relaxed if no force is over 0.15 eV/Å. A learned potential proposes how the ions follow a strain or a field, and directions in which it slides are pinned. That can leave one cell's modulus a fifth too high. The moduli are Voigt's averages, an upper bound. Neighbours are counted within 0.4 Å of the sum of their covalent radii but not across four-membered rings, and their means are over the atoms. The mean bond length averages each kind of bond's median. The formation energy is from the elements' crystals and molecules, whose runs had their own cutoff and k-meshes, with no correction. The electrons' responses are plain r²SCAN's. The spectrum is of independent electrons on a finer mesh, with the empty bands raised by HSE06's shift. Tauc's line is fitted where α is 100,000 to 400,000 per cm. The index is at 1550 nm, from that spectrum alone. The index leaves out the defects' absorption, below the Tauc gap or under 0.25 eV in r²SCAN. A nearly gapless cell's index can be a fifth from the others'.", "check_against_measurements": {"summary": "Against measurements on chalcogenide films and glasses, this method's mean error, and its root-mean-square error in a change, were: density 3% low and 4% (32 cases, and 1 with no value); Young's modulus 14% low and 20% (32 cases); index 7% high and 11% (18 cases); dielectric constant κ 4% high and 24% (8 cases, and 2 with no value); Tauc gap 22% low and 29% (27 cases). Over amorphous materials of all sorts, they were 1% high and 2% for 50 bond lengths, and 1% high and 13% for 53 coordination numbers. Between like materials the Tauc gap did no better than predicting no change. There were too few cases to judge dielectric constant κ. No formation energy or thermal conductivity was compared.", "properties": {"density": {"bar": "met", "least_change_taken_as_resolved": "10%"}, "Young's modulus": {"bar": "missed, with an error in a change of 20%, against a bar of 13% and 44% for predicting no change", "least_change_taken_as_resolved": "22%"}, "refractive index": {"bar": "missed, with an error in a change of 11%, against a bar of 3.5% and 22% for predicting no change", "least_change_taken_as_resolved": "13%"}, "mean bond length": {"bar": "missed, with an error in a change of 2.7% among films, against a bar of 2% and 22% for predicting no change", "least_change_taken_as_resolved": "4%"}, "mean coordination number": {"bar": "missed, with an error in a change of 13% (15% among films), against a bar of 10% and 69% for predicting no change", "least_change_taken_as_resolved": "17%"}}, "failed": {"Tauc gap, between like materials": "an error in a change of 29%, against a bar of 9% and 24% for predicting no change"}}, "atoms_in_the_cell": {"As": 44, "S": 17, "Se": 37}, "density_g_per_cm3": 4.094, "youngs_modulus_gpa": 14.898, "mean_coordination": 2.449, "mean_bond_length_angstrom": 2.393, "formation_energy_ev_per_atom": -0.037, "static_dielectric_constant": 9.741, "refractive_index": 2.789, "tauc_gap_ev": 1.645, "bulk_modulus_gpa": 12.879, "shear_modulus_gpa": 5.698, "electronic_dielectric_constant": 7.437, "hse06_gap_between_levels_at_gamma_ev": 1.803, "failures": [], "structure_from_the_learned_potential": {"cubic_cell_side_angstrom": 13.944, "positions_angstrom": {"As": [[6.143, 5.635, 0.933], [4.101, 12.025, 2.952], [9.112, 9.92, 0.742], [9.789, 6.521, 0.576], [11.452, 4.262, 9.979], [8.451, 13.481, 0.406], [1.152, 1.999, 10.48], [13.846, 11.203, 7.027], [7.867, 9.217, 3.931], [5.896, 6.401, 4.228], [5.833, 8.389, 8.787], [0.209, 0.571, 2.35], [9.627, 11.961, 4.775], [7.281, 10.196, 12.996], [6.5, 7.9, 12.11], [13.135, 6.903, 13.423], [2.331, 3.684, 9.012], [11.334, 9.783, 9.048], [8.068, 10.603, 10.617], [2.705, 0.042, 10.09], [2.919, 9.124, 6.75], [4.884, 12.271, 6.506], [10.951, 6.917, 5.035], [12.587, 2.443, 5.215], [4.55, 10.249, 1.239], [2.48, 1.545, 2.643], [9.593, 1.47, 9.662], [0.56, 0.769, 13.787], [12.527, 9.994, 3.752], [3.086, 5.886, 2.585], [9.245, 6.967, 9.76], [8.457, 4.361, 5.631], [13.058, 7.673, 11.064], [11.373, 0.738, 12.829], [1.394, 1.045, 6.504], [7.515, 2.498, 0.827], [1.344, 10.649, 10.338], [7.177, 0.837, 7.273], [7.241, 0.769, 4.67], [2.837, 2.718, 12.193], [8.244, 12.732, 8.254], [1.425, 6.668, 10.8], [1.121, 11.433, 1.35], [13.716, 5.945, 2.702]], "S": [[5.056, 9.081, 10.852], [7.032, 11.473, 6.859], [2.547, 9.994, 0.283], [11.331, 11.901, 3.314], [13.379, 0.32, 5.6], [11.601, 10.862, 7.035], [7.838, 2.513, 8.56], [13.055, 13.147, 13.045], [10.254, 5.447, 8.43], [11.031, 8.333, 3.233], [1.407, 4.369, 2.713], [3.802, 5.76, 4.753], [6.95, 5.961, 6.184], [7.693, 8.464, 1.789], [0.661, 5.243, 9.22], [7.003, 0.497, 1.896], [10.018, 8.411, 13.235]], "Se": [[5.57, 8.812, 4.553], [7.711, 11.544, 3.278], [3.796, 4.474, 10.765], [0.695, 3.321, 6.19], [3.154, 0.842, 4.845], [6.946, 12.707, 10.28], [13.16, 5.978, 5.092], [11.365, 5.242, 13.264], [3.494, 13.697, 1.337], [10.413, 0.75, 1.114], [4.735, 6.96, 13.435], [13.882, 12.258, 9.199], [9.385, 8.717, 8.09], [5.659, 11.797, 13.631], [13.689, 9.81, 11.955], [9.664, 5.309, 3.741], [4.359, 0.944, 11.607], [8.025, 5.324, 13.366], [3.691, 10.961, 8.174], [1.455, 7.657, 2.633], [2.293, 12.3, 11.786], [12.803, 2.518, 2.8], [13.203, 9.871, 1.455], [7.59, 1.147, 12.747], [11.613, 2.278, 8.602], [1.116, 5.541, 12.949], [5.28, 3.41, 0.525], [9.64, 3.256, 11.261], [6.977, 3.094, 4.165], [10.359, 11.317, 10.741], [9.62, 0.455, 4.755], [4.925, 0.343, 7.873], [6.886, 6.288, 9.501], [0.605, 8.918, 7.512], [3.814, 7.272, 8.039], [12.932, 2.524, 13.249], [1.956, 11.195, 3.601]]}}, "structure_relaxed_by_dft": {"cubic_cell_side_angstrom": 13.998, "positions_angstrom": {"As": [[6.242, 5.546, 0.935], [3.948, 12.191, 3.014], [8.913, 9.809, 0.958], [9.833, 6.466, 0.538], [11.554, 4.127, 10.046], [8.351, 13.434, 0.161], [1.194, 2.159, 10.506], [13.932, 11.326, 7.109], [7.72, 9.297, 4.141], [5.867, 6.41, 4.282], [5.824, 8.47, 8.975], [0.208, 0.761, 2.337], [9.57, 12.073, 4.68], [7.335, 10.239, 13.102], [6.469, 8.015, 12.334], [13.182, 6.982, 13.379], [2.339, 3.879, 9.035], [11.504, 9.742, 9.052], [8.15, 10.483, 10.095], [2.768, 0.212, 10.05], [2.955, 9.302, 6.912], [4.966, 12.276, 6.614], [11.025, 6.857, 5.157], [12.586, 2.537, 5.22], [4.395, 10.286, 1.424], [2.511, 1.666, 2.615], [9.533, 1.433, 9.669], [0.567, 0.962, 13.821], [12.432, 9.999, 3.992], [3.237, 5.616, 2.668], [9.36, 6.97, 9.782], [8.531, 4.336, 5.564], [13.227, 7.843, 11.075], [11.452, 0.57, 12.779], [1.364, 1.187, 6.487], [7.559, 2.401, 0.582], [1.371, 10.853, 10.449], [7.433, 0.736, 7.237], [7.197, 0.931, 4.77], [2.86, 2.876, 12.258], [8.437, 12.228, 8.413], [1.575, 6.773, 10.93], [0.936, 11.324, 1.511], [13.903, 6.11, 2.688]], "S": [[4.963, 9.059, 11.025], [7.075, 11.472, 6.75], [2.434, 10.14, 0.277], [11.326, 11.881, 3.264], [13.423, 0.438, 5.577], [11.679, 11.031, 7.135], [7.901, 2.548, 8.449], [13.278, 13.226, 13.169], [10.262, 5.312, 8.542], [10.811, 8.459, 3.536], [1.373, 4.335, 2.702], [3.863, 5.583, 4.885], [7.133, 6.04, 6.129], [7.663, 8.276, 2.08], [0.716, 5.494, 9.266], [6.933, 0.45, 1.615], [9.989, 8.428, 13.449]], "Se": [[5.401, 8.783, 4.662], [7.593, 11.558, 3.269], [3.76, 4.682, 10.835], [0.646, 3.461, 6.165], [3.135, 0.929, 4.834], [7.011, 12.585, 10.316], [13.36, 6.292, 5.069], [11.386, 5.4, 13.032], [3.193, 13.675, 1.297], [10.359, 0.588, 0.937], [4.749, 7.021, 13.716], [0.065, 12.482, 9.243], [9.626, 8.615, 8.014], [5.584, 11.653, 13.835], [13.657, 10.042, 11.976], [9.907, 5.22, 3.762], [4.419, 1.194, 11.535], [8.042, 5.343, 13.324], [3.805, 11.051, 8.385], [1.816, 7.551, 2.572], [2.403, 12.576, 11.795], [12.76, 2.662, 2.775], [13.318, 9.501, 1.812], [7.624, 1.053, 12.502], [11.625, 2.152, 8.652], [1.071, 5.533, 12.965], [5.337, 3.355, 0.388], [9.756, 3.114, 11.375], [7.14, 3.18, 3.96], [10.412, 10.987, 10.833], [9.572, 0.486, 4.499], [5.109, 0.374, 7.809], [6.976, 6.385, 9.519], [0.639, 9.086, 7.73], [3.843, 7.361, 8.088], [12.799, 2.514, 13.213], [1.884, 11.196, 3.735]]}}, "run_times": ["melt and quench on a learned NEP in LAMMPS, and an anneal on PET-MAD-S 1.6, 6 runs (98 to 102 atoms): 1,092 to 1,199 s each on 4 vCPUs (AMD EPYC).", "r²SCAN+rVV10 relaxation in VASP, 6 runs (98 to 102 atoms): 465 to 777 s each on 16 vCPUs (AMD EPYC, Intel Xeon).", "r²SCAN response to a field in VASP, 4 runs (98 to 102 atoms): 1,395 to 2,635 s each on 16 vCPUs (AMD EPYC, Intel Xeon).", "r²SCAN+rVV10 force constants in VASP, 4 runs (98 to 102 atoms): 526 to 987 s each on 16 vCPUs (AMD EPYC, Intel Xeon).", "r²SCAN+rVV10 elastic constants in VASP, 6 runs (98 to 102 atoms): 563 to 2,441 s each on 16 vCPUs (AMD EPYC, Intel Xeon).", "HSE06 levels in VASP, 4 runs (98 to 102 atoms): 149 to 176 s each on 16 vCPUs (Intel Xeon).", "r²SCAN optical spectrum in VASP, 4 runs (98 to 102 atoms): 396 to 733 s each on 16 vCPUs (AMD EPYC, Intel Xeon)."]}